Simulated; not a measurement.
{"step": "CH2N* → CH2* + N*", "face": "NbSi₂(10-12)", "about": "Part of a network of reactions for the thermal atomic layer deposition of NbSi2 on itself. The slab was cut from the crystal at rev-vdW-DF2's lattice (a = 4.810, c = 6.607 Å), and is 7.6 Å thick, with its lowest 52% of atoms held and Si outermost. In rev-vdW-DF2 it had the lowest surface energy, by only 1 to 3%, of 24 endings of 6 low-index faces that aren't polar, each in its smallest cell, at chemical potentials midway between those of the film's equilibria with its two neighbouring solids. In rev-vdW-DF2's tests of this slab with Cl, CO and an adatom, a finer k-mesh than the energies' moved an energy of adsorption by up to 0.006 eV (0.5%), a wider cell (where the site was the same) by 0.01 eV (1.0%), and more held layers by 0.03 eV (2.5%), where the percentages are of those energies' mean size.", "method": "Plane-wave PAW DFT in our DFT code. rev-vdW-DF2 made the structures and vibrations, from starts that learned potentials proposed, and r²SCAN+rVV10, optB88-vdW and RPBE are single points on those structures. optB88-vdW is close kin to rev-vdW-DF2, so their agreement shows little, and RPBE has no dispersion, so it binds large fragments too weakly. A star marks what is adsorbed. Each fragment is alone in its cell on a clean face, where a film that grows is crowded and rough. Energies are electronic, with no zero-point energy unless they say so. The slab is Nb27Si60, with its lowest 45 atoms held, in a cell of 1.53 nm² by 22.5 Å, with a dipole correction. Its k-mesh is 2×2 shifted for structures and 3×3 shifted for energies, which are extrapolated from a Gaussian smearing of 0.2 eV. Each energy had a search for lower electronic states. rev-vdW-DF2's also tested for a magnet, and the other methods have spin only where it found one. Wavenumbers are with the slab held still, so by the reduced mass the stretch of a bond to one of its atoms is too low, by up to about half where that atom is much the lighter. Reactants and products are each at their lowest found, and apart, from runs that aren't among those timed here. Atoms count as bonded within 1.22 times the sum of their covalent radii plus 0.1 Å, and hollows of different stacking aren't told apart.", "search": "The learned potential PET-MAD began 18 scans and 40 guesses with the bonds half made, and refined the lowest, which it also tried at 24 other places. Another learned potential climbed from 32 copies of the lowest tops. DFT tried 3 of the lowest paths, and a lower one may exist. Moves between sites and conformers are taken to be faster than the step. One calculator jumped between all these structures, which is the likely cause of any warning on its trajectory's energy.", "known_errors": ["Against 15 barriers of small molecules on Ru, Rh, Ir and NiAl, derived from measurements (three are those of functionals that match molecular beams, one of them RPBE), the mean absolute error was 0.41 eV (46% of the mean size) in rev-vdW-DF2, 0.50 (55%) in r²SCAN+rVV10, 0.35 (39%) in optB88-vdW and 0.16 (18%) in RPBE. On average rev-vdW-DF2 put the 7 from the gas 0.56 eV (77%) too low, the 5 splittings on the surface 0.29 eV (31%) too low and the 3 recombinations 0.28 eV (22%) too high. In rev-vdW-DF2, 29 differences between them of over 0.2 eV (0.87 on average) were 58% off, and 86% had the right sign. So rev-vdW-DF2 missed our pass mark (0.2 eV and 25%, with differences under 50% off and 85% right in sign). RPBE met it. Trends between faces are barely tested. No measured case had a halogen, a precursor or a large ligand, or was on Mo or a silicide.", "A random 162 steps were searched again on PET-MAD alone, about three times as hard and from another seed. In rev-vdW-DF2 its top was over 0.1 eV lower (about 14% of a typical barrier) in 24, and that much higher in 11. Only 10 of the lower ones were converged saddles that lead to the products, and those were at most 0.5 eV lower.", "As a test of the program alone, VASP made r²SCAN+rVV10 single points on the same structures for 1099 steps of smaller fragments without spin. Its barriers differed from our DFT code's by a mean 0.004 eV (0.6% of their mean size), and by at most 0.03."], "outcome": "The top is a saddle that was converged on DFT's forces, with a negative curvature along its mode. DFT relaxations from its two sides gave the structures before and after it. Those could stop at 0.05 eV/Å, so either may be a shelf and no true minimum.", "top_above_the_reactants_eV": {"rev-vdW-DF2": 0.91, "r²SCAN+rVV10": 0.94, "optB88-vdW": 0.89, "RPBE": 0.92, "range": "0.05 eV, 5% of their mean size (0.05 eV without RPBE)"}, "reaction_energy_eV": {"rev-vdW-DF2": -0.47, "r²SCAN+rVV10": -0.59, "optB88-vdW": -0.51, "RPBE": -0.45, "range": "0.14 eV, 28% of their mean size (0.12 eV without RPBE)", "signs": "agree"}, "rates": {"about": "By transition-state theory, at kT/h over the highest in free energy of the top and the two sides, with no tunnelling, diffusion or count of equivalent paths. Where two fragments meet, a constant is per site, and is to be multiplied by both coverages. The adsorbate's atoms vibrate harmonically on a rigid slab, with imaginary modes and those under 50 cm⁻¹ raised to that, which understates the entropy of what is loosely bound.", "°C": [200, 300, 400], "forward": {"rev-vdW-DF2_zero_point_change_to_the_top_eV": -0.07, "rev-vdW-DF2_prefactor_over_the_top_at_300_°C_per_s": "6.3e+12", "log10_rate_constant_per_s": {"rev-vdW-DF2": [3.8, 5.4, 6.6], "r²SCAN+rVV10": [3.5, 5.2, 6.3], "optB88-vdW": [4.0, 5.6, 6.7], "RPBE": [3.8, 5.4, 6.5], "range": [0.5, 0.4, 0.4], "range_without_RPBE": [0.5, 0.4, 0.4]}}, "backward": {"rev-vdW-DF2_zero_point_change_to_the_top_eV": 0.0, "rev-vdW-DF2_prefactor_over_the_top_at_300_°C_per_s": "8.7e+12", "log10_rate_constant_per_s": {"rev-vdW-DF2": [-1.8, 0.8, 2.6], "r²SCAN+rVV10": [-3.4, -0.6, 1.5], "optB88-vdW": [-2.0, 0.6, 2.5], "RPBE": [-1.6, 0.9, 2.8], "range": [1.8, 1.5, 1.3], "range_without_RPBE": [1.6, 1.4, 1.1]}}}, "in_rev-vdW-DF2": {"apart": {"CH2N*": "C to 1 Nb; N to 2 Nb and 1 Si", "CH2*": "C to 1 Nb and 2 Si; H to 1 Nb", "N*": "N to 2 Nb and 1 Si"}, "along_the_path": {"before": {"eV_against_the_top_on_the_structures_mesh": -0.9, "parting_C1–N4_Å": 1.39, "bonded": "C to 1 Nb; N to 2 Nb and 1 Si"}, "top": {"eV_against_the_top_on_the_structures_mesh": 0.0, "parting_C1–N4_Å": 1.92, "bonded": "C to 1 Nb and 1 Si; N to 2 Nb and 1 Si"}, "after": {"eV_against_the_top_on_the_structures_mesh": -1.01, "parting_C1–N4_Å": 2.91, "bonded": "C to 1 Nb and 1 Si; N to 2 Nb and 1 Si"}}, "at_the_top": {"bonds_to_the_slab_Å": {"C1–Si(s)": [1.99], "C1–Nb(s)": [2.39], "N4–Si(s)": [1.81], "N4–Nb(s)": [2.05, 2.17]}, "own_bonds_Å": {"C1–H2": 1.1, "C1–H3": 1.1}, "bader_charge_e": -1.99, "bader_charges_e": {"C1": -0.66, "H2": 0.09, "H3": 0.07, "N4": -1.48}, "work_function_eV": {"clean": 4.98, "with_it": 4.74}, "d_band_centre_of_the_bonded_atoms_when_clean_eV": 0.6, "largest_move_of_a_slab_atom_Å": 0.62, "wavenumbers_cm-1": "507i 277 352 377 482 519 609 858 933 1298 2986 3069", "structure_Å": "C1 0.00 0.00 0.80; H2 -0.79 0.66 1.18; H3 0.44 -0.61 1.60; N4 -1.34 -1.07 -0.07; Nb(s) 0.36 -1.26 -1.20; Si(s) 1.12 1.20 -0.32; Nb(s) -2.60 -0.09 -1.54; Si(s) -2.53 -2.43 -0.12"}}, "doubts": ["Some of these results are doubtful; see the notes after them."], "notes_on_the_results": {"doubts": ["CH2N* moves an atom of the slab by 0.77 Å, so it doesn't simply lie on the face as that was cut.", "N* moves an atom of the slab by 0.78 Å, so it doesn't simply lie on the face as that was cut."]}, "run_times": ["a search for a fragment's poses with the learned potential PET-MAD (91 atoms): 229 s on 16 vCPUs (Intel Xeon).", "a search for a step's saddles with the learned potential PET-MAD (91 atoms): 910 s on 16 vCPUs (Intel Xeon).", "rev-vdW-DF2 search for a saddle and its ends in our DFT code, with the learned potential PET-MAD choosing the steps (91 atoms): 655 s on 16 vCPUs (AMD EPYC).", "rev-vdW-DF2 relaxation of a slab in our DFT code (87 atoms): 33 s on 16 vCPUs (AMD EPYC).", "rev-vdW-DF2 single point on a slab in our DFT code, with a search for lower electronic states, 3 runs (87 to 91 atoms): 16 to 687 s each on 16 vCPUs (AMD EPYC, Intel Xeon).", "r²SCAN+rVV10 single point on a slab in our DFT code, with a search for lower electronic states, 2 runs (87 to 91 atoms): 120 to 126 s each on 16 vCPUs (AMD EPYC).", "optB88-vdW single point on a slab in our DFT code, with a search for lower electronic states, 2 runs (87 to 91 atoms): 36 to 124 s each on 16 vCPUs (AMD EPYC, Intel Xeon).", "RPBE single point on a slab in our DFT code, with a search for lower electronic states, 2 runs (87 to 91 atoms): 31 to 89 s each on 16 vCPUs (AMD EPYC, Intel Xeon).", "searches for saddles and their ends with a learned potential, and not DFT (91 atoms): 8 s on one shared H100.", "rev-vdW-DF2 force constants of an adsorbate by finite differences in our DFT code (91 atoms): 338 s on 16 vCPUs (AMD EPYC)."]}